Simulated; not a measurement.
{"formula": "Ag2MgF4", "space_group": "Cmmm", "property": "elastic stiffness", "method": {"name": "r²SCAN, from the stresses under strains of about 1% with the atoms relaxed, at 0 K", "program": "dft", "known_error": "In our tests of r²SCAN on semiconductors and insulators without moments, the bulk modulus was typically 6% from the measured one (167 crystals), and the shear modulus 4%, mostly too high (57)."}, "notes": ["The constants are the independent ones, in Voigt's notation, with x along a and y in the plane of a and b.", "The first three moduli are a polycrystal's, as Hill's means of Reuss's and Voigt's bounds, and they give the sound speeds and the Debye temperature. The hydrostatic bulk modulus is a single crystal's, in the limit of zero pressure. The minimum conductivity is Cahill's estimate of what vibrations alone would carry in the same solid fully disordered, at high temperature, and isn't the crystal's.", "An elastically stable crystal can still have unstable vibrations.", "The remaining notes are on the crystal's structure and ground state.", "r²SCAN puts Cu's and Ag's filled d levels too high, so such a compound's gap is typically 1 to 2 eV too narrow, and can close."], "caution": "The crystal's structure or ground state is in some doubt; see the notes after the results.", "values": {"bulk_modulus_GPa": 57.6, "shear_modulus_GPa": 15.3, "young_modulus_GPa": 42.2, "poisson_ratio": 0.38, "elastically_stable": true, "elastic_constants_GPa": {"C11": 79.0, "C12": 52.6, "C13": 44.6, "C22": 81.4, "C23": 34.2, "C33": 95.7, "C44": 10.9, "C55": 8.0, "C66": 24.8}, "density_g_per_cm3": 4.74, "hydrostatic_bulk_modulus_GPa": 57.5, "bulk_modulus_bounds_GPa": [57.5, 57.7], "shear_modulus_bounds_GPa": [13.5, 17.1], "universal_anisotropy_index": 1.3, "bulk_over_shear_modulus": 3.76, "young_moduli_along_x_y_z_GPa": [38.8, 46.1, 70.1], "linear_compressibilities_along_x_y_z_per_TPa": [4.99, 6.65, 5.75], "longitudinal_sound_speed_km_per_s": 4.05, "transverse_sound_speed_km_per_s": 1.8, "mean_sound_speed_km_per_s": 2.03, "debye_temperature_K": 240, "minimum_lattice_thermal_conductivity_W_per_m_K": 0.68}, "structure": {"cell": {"a": 7.576, "b": 9.608, "c": 3.04}, "sites": [["Ag", "4e", 0.25, 0.25, 0], ["Mg", "2c", 0.5, 0, 0.5], ["F", "4g", 0.3277, 0, 0], ["F", "4j", 0, 0.2948, 0.5]], "relaxed_in": "r²SCAN", "starting_structure": "a calculated one, made by putting other elements into a structure from the Materials Project or the Crystallography Open Database and relaxing it with the learned potential PET-OMat"}, "ground_state": {"method": "r²SCAN", "program": "dft", "energy_above_hull_meV_per_atom": 67, "magnetic_order": "none"}, "notes_on_the_results": {"notes": ["The remaining notes are on the crystal's structure and ground state.", "Another structure of this formula, one from Alexandria in space group I4/mmm, lies 30 meV per atom below the crystal."]}, "run_times": {"this_property": ["r²SCAN relaxation in a fixed cell for the elastic constants, 7 runs (7 atoms, 150 k-points): from 6 s (1 step) to 17 s (4 steps) on 4 vCPUs (AMD EPYC), summing to 99 s."]}}